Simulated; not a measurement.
{"material": "amorphous SiO₂/largely crystalline HfO₂ with an oxide layer of 50% Be and 50% P, at 3.6×10¹⁴ cations/cm²", "family": "thinner and thicker dipole layers between amorphous silica and largely crystalline hafnia", "design": {"dopant": "P", "codopant": "Be", "share": 50, "cations": 4}, "added_cations_1e14_per_cm2": {"Be": 1.81, "P": 1.81}, "method": "Learned potentials made this structure. NEP89 quenched the two films, and PET-MAD relaxed them, and then, with every mass set to 25 u, melted the middle of the stack at 5000 K, held it at 3200 K for 4.5 ps, cooled it to 1400 K in 9 ps and then to 100 K, and relaxed it. r²SCAN at 500 eV (PAW, Γ point, dipole correction) then relaxed it for up to 12 steps, towards 0.12 eV/Å. Atoms tagged 0 stayed where the potentials put them, and those tagged 2 moved as one body. The undoped stacks' and crystalline oxides' values were calculated beforehand in the DFT code, with the same PAW files. A threshold shift is the vacuum step of a blank, which is the same stack with a layer of HfO₂, less this stack's. In trials with P alone, at eight cations a cell, no chain of bonds joined the silica to the hafnia in 3 of 16 cells. The shift of such a cell is that of two separate faces with the oxide between them, and not of a bonded gate stack. The blank's layer has as many cations as this one. What HSE06 adds to the blank is taken from a blank with eight. No cell was tested for whether bonds still join the silica to the hafnia.", "check_against_measurements": "At this dose the method failed its check. With La, Al and Y, mean shifts from the blank were 0.165 V off, where predicting no shift gives 0.166, though the three came out in the measured order. From the stack with no layer, which wasn't the check's zero, they were 0.05 V off. The measured values were interpolated or scaled from other doses, and the other elements and quantities are unchecked at this one. No measured shift was compared for Be. No measured shift was compared for P.", "limits": "There is no silicon channel, gate metal or fixed charge, and the layer was put at the interface by hand. The potentials have no explicit long-range electrostatics. PET-MAD's energies favour large dipoles more than r²SCAN's do, so it probably exaggerates differences between layers. The slab's free faces can set its gap. The melt's height is fixed by an assumed volume for each oxide, which the added thickness mostly repeats.", "note": "This is one small glass. Its step scatters from glass to glass by 0.6 to 1.2 V, depending on the layer, so only the mean of many is a prediction. A state's shares are as the DFT code divides it among the atoms, and another division would give other shares.", "zero_of_the_shifts": "The blank only adds HfO₂ to HfO₂, which should shift nothing, yet its vacuum step lies 0.21 ± 0.05 V from that of the stack with no layer, for an unknown cause. So the zero of these shifts is unsure by about that much, and those from the blank were mostly more negative than the measured ones. This layer's mean shift is negative from the blank and positive from the stack with no layer, so the calculation doesn't show which way it moves a threshold.", "threshold_shift_of_all_cells_V": {"mean": -0.17, "standard_error": 0.089, "cells": 127, "mean_from_the_stack_with_no_layer": 0.041}, "r2SCAN": {"vacuum_step_hafnia_less_silica_eV": -1.991, "slab_gap_eV": 3.37, "highest_filled_state_shares": {"Si": 0.05, "O": 0.95, "Hf": 0.0, "Be": 0.0, "P": 0.0}, "lowest_empty_state_shares": {"Si": 0.0, "O": 0.39, "Hf": 0.61, "Be": 0.0, "P": 0.0}, "threshold_shift_V": 0.389, "largest_force_left_eV_per_angstrom": 0.06, "dopants": {"Be": {"effective_coordination_number": 3.18, "oxygen_bond_angstrom": 1.58, "share_of_its_oxygens_on_Si": 0.33, "share_of_its_oxygens_on_Hf": 0.83}, "P": {"effective_coordination_number": 3.95, "oxygen_bond_angstrom": 1.529, "share_of_its_oxygens_on_Si": 0.25, "share_of_its_oxygens_on_Hf": 0.75}}, "Si_O_Si_bridges": 44, "oxygens_on_one_Si": 7, "O_O_bonds": 0}, "structure_from_the_learned_potentials": {"cell_angstrom": [10.5, 10.5, 28.0], "elements": "Si Si O O Si O O Si O Si Si Si O O O O Si Si O O O O Si O O O O O Si O Si O O O O O Si O Si O Si O O O O O O O O O Si O Si Si Si Si O Si O O O O O Si Si O O O O O O Si O O O O O O Hf O O O O O Hf O O Hf O Hf O O Hf O O O Hf Hf O Hf Hf O O Hf O O O O Hf Hf O Hf Hf Hf O O O O Hf O O O O O O O Hf O Hf Hf O O Hf O O O O Hf Hf Hf O Hf O O O O O Be O O Be O P P O", "tags": "10011110111001011101001010100101101010011100011111101000111000010011101011221221211222222111112112122221121222212121111222111111212221212121112211111111111", "positions_angstrom": [[7.639, 5.909, 14.428], [10.06, 7.42, 6.419], [2.42, 7.739, 7.557], [3.468, 8.118, 9.93], [9.58, 8.95, 12.596], [0.78, 3.526, 9.596], [5.049, 4.341, 12.534], [6.4, 3.985, 6.965], [10.21, 7.551, 11.99], [5.368, 4.086, 10.984], [0.858, 0.963, 11.953], [7.18, 6.887, 6.112], [9.618, 8.591, 7.471], [5.665, 8.617, 15.231], [2.889, 2.609, 8.481], [1.78, 0.931, 10.665], [10.281, 3.543, 10.868], [7.867, 4.759, 9.71], [6.654, 5.325, 6.023], [8.744, 3.519, 10.301], [2.307, 5.9, 5.762], [6.117, 7.909, 5.382], [4.843, 5.796, 13.21], [0.992, 3.598, 6.955], [5.993, 2.663, 10.665], [8.722, 7.001, 5.553], [0.058, 4.913, 11.686], [6.251, 1.048, 8.529], [8.091, 9.01, 7.835], [6.21, 6.371, 13.774], [3.432, 8.661, 8.407], [4.115, 0.978, 9.998], [9.557, 9.103, 14.161], [0.709, 1.144, 8.403], [6.454, 5.126, 10.428], [4.889, 4.062, 7.535], [9.489, 6.13, 11.775], [2.571, 5.163, 8.236], [4.986, 8.916, 6.007], [3.252, 9.17, 12.381], [2.598, 0.878, 9.34], [10.417, 10.17, 11.921], [0.806, 8.001, 5.515], [0.138, 6.085, 7.18], [6.625, 2.439, 6.384], [5.694, 8.417, 11.11], [1.98, 0.94, 13.124], [8.603, 5.825, 13.123], [10.493, 2.322, 11.906], [8.72, 6.064, 10.286], [4.121, 8.176, 11.416], [2.778, 10.134, 8.4], [2.665, 10.058, 13.644], [1.266, 2.675, 8.29], [3.678, 4.028, 8.601], [6.469, 0.862, 6.904], [4.065, 6.738, 12.172], [7.041, 9.29, 10.858], [7.441, 4.522, 15.259], [7.447, 4.266, 8.164], [7.717, 10.283, 6.848], [4.834, 8.659, 7.613], [3.55, 8.438, 5.32], [5.693, 1.223, 10.034], [1.484, 5.181, 7.01], [7.299, 7.582, 7.598], [4.008, 4.248, 10.137], [7.773, 9.254, 9.402], [8.165, 2.298, 16.827], [5.354, 0.035, 5.979], [6.509, 0.295, 11.04], [2.321, 7.546, 5.942], [3.88, 5.518, 14.503], [8.06, 8.923, 12.018], [3.738, 4.349, 22.629], [6.184, 7.844, 22.676], [0.021, 2.868, 16.911], [6.503, 6.092, 20.864], [7.62, 0.844, 21.144], [10.494, 4.287, 18.99], [3.782, 6.089, 20.668], [0.418, 6.082, 17.221], [2.703, 7.71, 18.893], [9.037, 9.591, 20.667], [7.621, 4.343, 21.15], [8.991, 7.844, 22.625], [3.737, 0.845, 22.619], [2.372, 7.841, 21.146], [6.178, 0.839, 22.669], [1.417, 4.25, 17.433], [2.453, 9.693, 17.222], [1.616, 9.546, 14.717], [9.236, 9.549, 18.482], [5.236, 4.315, 18.819], [8.985, 0.846, 22.621], [4.109, 10.481, 14.377], [1.355, 7.95, 17.272], [10.285, 6.092, 22.253], [10.429, 9.276, 16.799], [2.372, 4.343, 21.15], [5.037, 9.59, 22.248], [6.502, 2.594, 20.862], [1.257, 9.592, 20.866], [6.677, 4.19, 17.088], [2.581, 2.494, 17.084], [6.182, 4.339, 22.68], [7.976, 7.586, 18.697], [9.031, 2.597, 20.668], [5.034, 6.09, 22.256], [2.368, 0.844, 21.148], [3.782, 2.6, 20.67], [9.52, 6.129, 18.676], [7.623, 7.841, 21.15], [4.038, 2.583, 18.572], [1.253, 6.091, 20.859], [7.67, 9.654, 17.189], [5.19, 8.036, 18.364], [10.488, 7.929, 18.926], [9.309, 2.614, 18.598], [8.989, 4.349, 22.626], [3.785, 9.589, 20.664], [1.252, 2.592, 20.859], [2.656, 0.893, 19.06], [5.232, 0.862, 18.895], [2.682, 4.315, 19.048], [5.852, 6.011, 17.071], [1.314, 0.871, 17.067], [7.94, 0.931, 19.032], [10.284, 9.591, 22.255], [4.326, 6.11, 18.577], [0.934, 7.84, 22.676], [0.928, 0.844, 22.677], [5.034, 2.592, 22.255], [10.419, 0.9, 15.529], [0.932, 4.34, 22.676], [8.004, 4.406, 18.66], [3.741, 7.843, 22.618], [3.944, 9.699, 18.578], [10.283, 2.592, 22.253], [6.758, 7.838, 16.873], [6.439, 0.574, 15.172], [6.628, 0.929, 17.346], [6.508, 9.59, 20.856], [9.031, 6.094, 20.667], [2.273, 7.203, 15.507], [4.878, 10.31, 16.77], [8.029, 6.966, 15.619], [9.54, 2.039, 15.989], [1.656, 4.696, 15.319], [10.426, 0.812, 18.532], [0.038, 9.812, 15.073], [3.227, 5.496, 16.935], [5.292, 10.095, 15.268], [2.714, 5.759, 15.454], [5.472, 2.614, 16.987]]}, "structure_after_r2SCAN": {"cell_angstrom": [10.5, 10.5, 28.0], "elements": "Si Si O O Si O O Si O Si Si Si O O O O Si Si O O O O Si O O O O O Si O Si O O O O O Si O Si O Si O O O O O O O O O Si O Si Si Si Si O Si O O O O O Si Si O O O O O O Si O O O O O O Hf O O O O O Hf O O Hf O Hf O O Hf O O O Hf Hf O Hf Hf O O Hf O O O O Hf Hf O Hf Hf Hf O O O O Hf O O O O O O O Hf O Hf Hf O O Hf O O O O Hf Hf Hf O Hf O O O O O Be O O Be O P P O", "tags": "10011110111001011101001010100101101010011100011111101000111000010011101011221221211222222111112112122221121222212121111222111111212221212121112211111111111", "positions_angstrom": [[7.76, 5.74, 14.316], [10.06, 7.42, 6.419], [2.42, 7.739, 7.557], [3.502, 8.102, 9.921], [9.604, 8.892, 12.583], [0.807, 3.515, 9.59], [5.069, 4.256, 12.517], [6.4, 3.985, 6.965], [10.219, 7.6, 11.779], [5.395, 4.052, 10.961], [0.918, 0.952, 11.991], [7.18, 6.887, 6.112], [9.618, 8.591, 7.471], [5.783, 8.442, 15.118], [2.889, 2.609, 8.481], [1.672, 0.632, 10.638], [10.333, 3.551, 10.867], [7.891, 4.726, 9.7], [6.654, 5.325, 6.023], [8.784, 3.505, 10.33], [2.307, 5.9, 5.762], [6.117, 7.909, 5.382], [4.938, 5.732, 13.155], [0.992, 3.598, 6.955], [6.011, 2.642, 10.601], [8.722, 7.001, 5.553], [0.156, 4.954, 11.597], [6.251, 1.048, 8.529], [8.091, 9.01, 7.835], [6.338, 6.251, 13.686], [3.432, 8.661, 8.407], [4.048, 1.016, 10.035], [9.704, 8.728, 14.144], [0.709, 1.144, 8.403], [6.501, 5.099, 10.459], [4.889, 4.062, 7.535], [9.558, 6.141, 11.65], [2.571, 5.163, 8.236], [4.986, 8.916, 6.007], [3.257, 9.084, 12.373], [2.532, 0.849, 9.349], [10.392, 10.25, 12.187], [0.806, 8.001, 5.515], [0.138, 6.085, 7.18], [6.625, 2.439, 6.384], [5.737, 8.37, 11.118], [2.167, 0.974, 13.043], [8.718, 5.79, 13.012], [10.634, 2.358, 11.913], [8.763, 6.041, 10.188], [4.162, 8.121, 11.398], [2.778, 10.134, 8.4], [2.82, 10.086, 13.59], [1.266, 2.675, 8.29], [3.678, 4.028, 8.601], [6.469, 0.862, 6.904], [4.138, 6.677, 12.138], [7.051, 9.291, 10.863], [7.553, 4.312, 15.076], [7.447, 4.266, 8.164], [7.717, 10.283, 6.848], [4.834, 8.659, 7.613], [3.55, 8.438, 5.32], [5.64, 1.202, 10.017], [1.484, 5.181, 7.01], [7.299, 7.582, 7.598], [4.034, 4.26, 10.128], [7.79, 9.254, 9.411], [8.281, 2.125, 16.704], [5.354, 0.035, 5.979], [6.436, 0.265, 11.032], [2.321, 7.546, 5.942], [4.015, 5.528, 14.481], [8.075, 8.992, 12.046], [3.959, 4.11, 22.473], [6.404, 7.605, 22.521], [0.149, 2.683, 16.672], [6.724, 5.853, 20.709], [7.841, 0.605, 20.989], [10.683, 4.03, 18.826], [4.003, 5.85, 20.513], [0.516, 5.833, 17.067], [2.87, 7.469, 18.809], [9.258, 9.352, 20.512], [7.842, 4.104, 20.995], [9.212, 7.605, 22.47], [3.958, 0.606, 22.464], [2.593, 7.602, 20.99], [6.4, 0.6, 22.514], [1.567, 4.012, 17.245], [2.578, 9.427, 17.164], [1.8, 9.731, 14.786], [9.422, 9.343, 18.321], [5.396, 4.087, 18.637], [9.206, 0.607, 22.465], [4.326, 10.398, 14.224], [1.51, 7.68, 17.206], [10.506, 5.853, 22.098], [10.606, 9.037, 16.646], [2.593, 4.104, 20.995], [5.258, 9.351, 22.092], [6.723, 2.355, 20.706], [1.478, 9.354, 20.711], [6.816, 3.97, 16.928], [2.708, 2.232, 16.903], [6.403, 4.1, 22.524], [8.12, 7.346, 18.566], [9.252, 2.358, 20.512], [5.255, 5.851, 22.1], [2.59, 0.605, 20.993], [4.003, 2.361, 20.514], [9.64, 5.87, 18.504], [7.844, 7.602, 20.994], [4.19, 2.333, 18.398], [1.474, 5.852, 20.704], [7.819, 9.424, 17.08], [5.336, 7.816, 18.221], [10.632, 7.689, 18.776], [9.519, 2.368, 18.426], [9.21, 4.11, 22.47], [4.006, 9.35, 20.508], [1.473, 2.353, 20.703], [2.889, 0.675, 18.932], [5.444, 0.634, 18.762], [2.87, 4.08, 18.851], [5.949, 5.788, 16.902], [1.452, 0.585, 16.684], [8.158, 0.704, 18.88], [10.505, 9.352, 22.1], [4.47, 5.882, 18.416], [1.154, 7.601, 22.52], [1.149, 0.605, 22.522], [5.255, 2.353, 22.099], [10.348, 0.667, 15.354], [1.153, 4.101, 22.521], [8.174, 4.188, 18.495], [3.962, 7.604, 22.463], [4.114, 9.495, 18.439], [10.504, 2.354, 22.097], [6.883, 7.618, 16.764], [6.65, 0.355, 15.062], [6.804, 0.714, 17.216], [6.729, 9.352, 20.701], [9.252, 5.855, 20.512], [2.164, 7.078, 15.24], [4.991, 10.16, 16.621], [8.169, 6.714, 15.571], [9.604, 1.88, 15.817], [1.828, 4.499, 15.145], [10.627, 0.587, 18.266], [0.062, 9.593, 15.018], [3.201, 5.546, 16.815], [5.461, 9.93, 15.142], [2.741, 5.686, 15.29], [5.622, 2.387, 16.836]]}, "run_times": ["melt and quench of 2 cells with the learned potential PET-MAD, 64 runs (155 atoms): 3,953 to 5,178 s each on 4 vCPUs (AMD EPYC).", "r²SCAN relaxation, 128 runs (155 atoms): 99 to 904 s each on 16 vCPUs (AMD EPYC, Intel Xeon).", "HSE06 single point, 3 runs (155 atoms): 358 to 512 s each on 16 vCPUs (AMD EPYC)."]}